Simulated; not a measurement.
{"formula": "BaSr2Mn2Si4O14", "space_group": "C2", "property": "infrared spectrum", "method": {"name": "r²SCAN+U (U = 1.7 eV on Mn), from the harmonic vibrations at Γ and the Born charges, with those charges from Berry phases, and with the electronic permittivity in HSE06", "program": "dft", "known_error": "In our tests of r²SCAN on 200 measured infrared and Raman lines of 41 crystals, half of the frequencies were within 1.6% and nine in ten within 7%, soft ones worst, but no intensity was compared with a measurement; none of those tests was on a magnet."}, "notes": ["In our tests HSE06's electronic permittivity was 5% below the measured one in MnO, and 7 to 25% below PBEsol+U's in four oxides.", "By symmetry, the optical modes are 32A + 34B, seen in both Raman and infrared spectra.", "The lines are at their harmonic, transverse frequencies. Stability away from Γ wasn't calculated. Intensities are areas, averaged over directions and for a mole of the formula as it's written. A relative one has the largest as 100. Brackets give the direction of the field that is absorbed. Only the main shares of the kinetic energy are given. A line with no motion named may still stretch bonds.", "The remaining notes are on the crystal's structure and ground state.", "In our tests on oxides, the gap in r²SCAN with a U missed measured ones by 0.5 eV on average, and was about as often too wide as too narrow.", "r²SCAN+U can choose the wrong magnetic order, or give one to a crystal that really has none."], "caution": "Some of these results are doubtful; see the notes after them.", "values": {"infrared_active_lines": 66, "strongest_line_cm-1": 1016, "its_intensity_km_per_mol": 1808, "total_intensity_km_per_mol": 16765, "highest_polar_longitudinal_frequency_cm-1": 1086, "lines": [{"frequency_cm-1": 86, "symmetry": "B (⊥ b)", "relative_intensity": 2, "raman_active": true, "kinetic_energy": "Ba 59%, O 26%"}, {"frequency_cm-1": 102, "symmetry": "A (∥ b)", "relative_intensity": 1, "raman_active": true, "kinetic_energy": "Ba 66%, Sr 23%"}, {"frequency_cm-1": 102, "symmetry": "B (⊥ b)", "relative_intensity": 2, "raman_active": true, "kinetic_energy": "Ba 67%"}, {"frequency_cm-1": 120, "symmetry": "B (⊥ b)", "relative_intensity": 3, "raman_active": true, "kinetic_energy": "O 32%, Sr 30%, Mn 28%"}, {"frequency_cm-1": 121, "symmetry": "A (∥ b)", "relative_intensity": 0, "raman_active": true, "kinetic_energy": "Sr 95%"}, {"frequency_cm-1": 133, "symmetry": "A (∥ b)", "relative_intensity": 3, "raman_active": true, "kinetic_energy": "Sr 56%, O 19%, Mn 18%"}, {"frequency_cm-1": 135, "symmetry": "B (⊥ b)", "relative_intensity": 8, "raman_active": true, "kinetic_energy": "O 45%, Sr 39%"}, {"frequency_cm-1": 141, "symmetry": "B (⊥ b)", "relative_intensity": 8, "raman_active": true, "kinetic_energy": "O 52%, Sr 33%"}, {"frequency_cm-1": 148, "symmetry": "A (∥ b)", "relative_intensity": 6, "raman_active": true, "kinetic_energy": "Sr 74%"}, {"frequency_cm-1": 149, "symmetry": "B (⊥ b)", "relative_intensity": 2, "raman_active": true, "kinetic_energy": "O 31%, Sr 25%, Mn 20%"}, {"frequency_cm-1": 166, "symmetry": "B (⊥ b)", "relative_intensity": 5, "raman_active": true, "kinetic_energy": "Sr 40%, Mn 38%"}, {"frequency_cm-1": 172, "symmetry": "A (∥ b)", "relative_intensity": 0, "raman_active": true, "kinetic_energy": "O 67%, Si 23%"}, {"frequency_cm-1": 188, "symmetry": "A (∥ b)", "relative_intensity": 0, "raman_active": true, "kinetic_energy": "O 57%, Si 15%"}, {"frequency_cm-1": 193, "symmetry": "A (∥ b)", "relative_intensity": 4, "raman_active": true, "kinetic_energy": "O 66%, Si 27%"}, {"frequency_cm-1": 196, "symmetry": "B (⊥ b)", "relative_intensity": 4, "raman_active": true, "kinetic_energy": "O 49%, Sr 20%"}, {"frequency_cm-1": 208, "symmetry": "B (⊥ b)", "relative_intensity": 1, "raman_active": true, "kinetic_energy": "O 48%, Sr 20%, Mn 18%"}, {"frequency_cm-1": 217, "symmetry": "A (∥ b)", "relative_intensity": 0, "raman_active": true, "kinetic_energy": "O 66%, Si 25%"}, {"frequency_cm-1": 218, "symmetry": "B (⊥ b)", "relative_intensity": 5, "raman_active": true, "kinetic_energy": "O 53%, Mn 23%, Sr 16%"}, {"frequency_cm-1": 230, "symmetry": "A (∥ b)", "relative_intensity": 0, "raman_active": true, "kinetic_energy": "O 81%"}, {"frequency_cm-1": 240, "symmetry": "B (⊥ b)", "relative_intensity": 9, "raman_active": true, "kinetic_energy": "O 82%"}, {"frequency_cm-1": 249, "symmetry": "A (∥ b)", "relative_intensity": 6, "raman_active": true, "kinetic_energy": "Mn 55%, O 40%"}, {"frequency_cm-1": 257, "symmetry": "B (⊥ b)", "relative_intensity": 17, "raman_active": true, "kinetic_energy": "O 64%, Mn 28%"}, {"frequency_cm-1": 261, "symmetry": "A (∥ b)", "relative_intensity": 11, "raman_active": true, "kinetic_energy": "O 73%, Mn 16%"}, {"frequency_cm-1": 274, "symmetry": "B (⊥ b)", "relative_intensity": 7, "raman_active": true, "kinetic_energy": "O 67%, Mn 23%"}, {"frequency_cm-1": 288, "symmetry": "A (∥ b)", "relative_intensity": 2, "raman_active": true, "kinetic_energy": "O 87%"}, {"frequency_cm-1": 298, "symmetry": "B (⊥ b)", "relative_intensity": 10, "raman_active": true, "kinetic_energy": "O 58%, Mn 26%, Si 15%"}, {"frequency_cm-1": 307, "symmetry": "B (⊥ b)", "relative_intensity": 4, "raman_active": true, "kinetic_energy": "O 86%"}, {"frequency_cm-1": 314, "symmetry": "A (∥ b)", "relative_intensity": 0, "raman_active": true, "kinetic_energy": "O 79%, Si 20%"}, {"frequency_cm-1": 327, "symmetry": "B (⊥ b)", "relative_intensity": 2, "raman_active": true, "kinetic_energy": "O 71%, Mn 21%"}, {"frequency_cm-1": 331, "symmetry": "A (∥ b)", "relative_intensity": 0, "raman_active": true, "kinetic_energy": "O 80%"}, {"frequency_cm-1": 347, "symmetry": "B (⊥ b)", "relative_intensity": 4, "raman_active": true, "kinetic_energy": "O 55%, Mn 27%, Si 17%"}, {"frequency_cm-1": 368, "symmetry": "B (⊥ b)", "relative_intensity": 10, "raman_active": true, "kinetic_energy": "O 84%"}, {"frequency_cm-1": 373, "symmetry": "A (∥ b)", "relative_intensity": 6, "raman_active": true, "kinetic_energy": "O 90%"}, {"frequency_cm-1": 392, "symmetry": "B (⊥ b)", "relative_intensity": 6, "raman_active": true, "kinetic_energy": "O 81%"}, {"frequency_cm-1": 400, "symmetry": "A (∥ b)", "relative_intensity": 0, "raman_active": true, "kinetic_energy": "O 86%"}, {"frequency_cm-1": 418, "symmetry": "A (∥ b)", "relative_intensity": 7, "raman_active": true, "kinetic_energy": "O 84%"}, {"frequency_cm-1": 424, "symmetry": "B (⊥ b)", "relative_intensity": 38, "raman_active": true, "kinetic_energy": "O 64%, Si 35%"}, {"frequency_cm-1": 427, "symmetry": "A (∥ b)", "relative_intensity": 18, "raman_active": true, "kinetic_energy": "O 80%, Si 18%"}, {"frequency_cm-1": 447, "symmetry": "B (⊥ b)", "relative_intensity": 6, "raman_active": true, "kinetic_energy": "O 63%, Si 31%"}, {"frequency_cm-1": 460, "symmetry": "A (∥ b)", "relative_intensity": 0, "raman_active": true, "kinetic_energy": "O 67%, Si 28%"}, {"frequency_cm-1": 474, "symmetry": "B (⊥ b)", "relative_intensity": 9, "raman_active": true, "kinetic_energy": "O 82%, Si 17%"}, {"frequency_cm-1": 476, "symmetry": "A (∥ b)", "relative_intensity": 49, "raman_active": true, "kinetic_energy": "O 65%, Si 32%"}, {"frequency_cm-1": 494, "symmetry": "B (⊥ b)", "relative_intensity": 10, "raman_active": true, "kinetic_energy": "O 80%, Si 17%"}, {"frequency_cm-1": 522, "symmetry": "A (∥ b)", "relative_intensity": 14, "raman_active": true, "kinetic_energy": "O 75%, Si 21%"}, {"frequency_cm-1": 529, "symmetry": "B (⊥ b)", "relative_intensity": 56, "raman_active": true, "kinetic_energy": "O 82%"}, {"frequency_cm-1": 559, "symmetry": "B (⊥ b)", "relative_intensity": 3, "raman_active": true, "kinetic_energy": "O 74%, Si 19%"}, {"frequency_cm-1": 564, "symmetry": "A (∥ b)", "relative_intensity": 0, "raman_active": true, "kinetic_energy": "O 92%"}, {"frequency_cm-1": 576, "symmetry": "A (∥ b)", "relative_intensity": 3, "raman_active": true, "kinetic_energy": "O 86%"}, {"frequency_cm-1": 595, "symmetry": "B (⊥ b)", "relative_intensity": 46, "raman_active": true, "kinetic_energy": "O 72%, Mn 26%"}, {"frequency_cm-1": 628, "symmetry": "A (∥ b)", "relative_intensity": 11, "raman_active": true, "kinetic_energy": "O 89%"}, {"frequency_cm-1": 651, "symmetry": "A (∥ b)", "relative_intensity": 0, "raman_active": true, "kinetic_energy": "O 73%, Si 27%"}, {"frequency_cm-1": 653, "symmetry": "B (⊥ b)", "relative_intensity": 5, "raman_active": true, "kinetic_energy": "O 50%, Si 49%"}, {"frequency_cm-1": 701, "symmetry": "B (⊥ b)", "relative_intensity": 28, "raman_active": true, "kinetic_energy": "O 62%, Si 36%"}, {"frequency_cm-1": 726, "symmetry": "A (∥ b)", "relative_intensity": 0, "raman_active": true, "kinetic_energy": "Si 73%, O 27%", "motion": "stretches Si–O"}, {"frequency_cm-1": 865, "symmetry": "A (∥ b)", "relative_intensity": 49, "raman_active": true, "kinetic_energy": "O 78%, Si 22%", "motion": "stretches Si–O"}, {"frequency_cm-1": 882, "symmetry": "B (⊥ b)", "relative_intensity": 74, "raman_active": true, "kinetic_energy": "O 67%, Si 33%", "motion": "stretches Si–O"}, {"frequency_cm-1": 885, "symmetry": "A (∥ b)", "relative_intensity": 40, "raman_active": true, "kinetic_energy": "O 85%, Si 15%", "motion": "stretches Si–O"}, {"frequency_cm-1": 904, "symmetry": "B (⊥ b)", "relative_intensity": 92, "raman_active": true, "kinetic_energy": "O 64%, Si 35%", "motion": "stretches Si–O"}, {"frequency_cm-1": 948, "symmetry": "B (⊥ b)", "relative_intensity": 4, "raman_active": true, "kinetic_energy": "O 79%, Si 21%", "motion": "stretches Si–O"}, {"frequency_cm-1": 961, "symmetry": "B (⊥ b)", "relative_intensity": 8, "raman_active": true, "kinetic_energy": "O 81%, Si 19%", "motion": "stretches Si–O"}, {"frequency_cm-1": 966, "symmetry": "A (∥ b)", "relative_intensity": 30, "raman_active": true, "kinetic_energy": "O 75%, Si 25%", "motion": "stretches Si–O"}, {"frequency_cm-1": 971, "symmetry": "B (⊥ b)", "relative_intensity": 44, "raman_active": true, "kinetic_energy": "O 57%, Si 42%", "motion": "stretches Si–O"}, {"frequency_cm-1": 972, "symmetry": "A (∥ b)", "relative_intensity": 27, "raman_active": true, "kinetic_energy": "O 71%, Si 28%", "motion": "stretches Si–O"}, {"frequency_cm-1": 986, "symmetry": "A (∥ b)", "relative_intensity": 4, "raman_active": true, "kinetic_energy": "O 56%, Si 44%", "motion": "stretches Si–O"}, {"frequency_cm-1": 1016, "symmetry": "B (⊥ b)", "relative_intensity": 100, "raman_active": true, "kinetic_energy": "O 54%, Si 46%", "motion": "stretches Si–O"}, {"frequency_cm-1": 1031, "symmetry": "A (∥ b)", "relative_intensity": 1, "raman_active": true, "kinetic_energy": "O 56%, Si 44%", "motion": "stretches Si–O"}]}, "structure": {"cell": {"a": 14.665, "b": 7.789, "c": 5.165, "beta": 93.33}, "sites": [["Ba", "2a", 0, 0.0032, 0], ["Sr", "4c", 0.2039, 0.3246, 0.9814], ["Mn", "2a", 0, 0.53, 0], ["Mn", "2b", 0, 0.3366, 0.5], ["Si", "4c", 0.1309, 0.6532, 0.462], ["Si", "4c", 0.1742, 0.0303, 0.5141], ["O", "4c", 0.0599, 0.3533, 0.1929], ["O", "4c", 0.0621, 0.7055, 0.221], ["O", "4c", 0.0966, 0.146, 0.6347], ["O", "4c", 0.099, 0.5141, 0.6688], ["O", "4c", 0.1623, 0.8306, 0.6236], ["O", "4c", 0.184, 0.0348, 0.2088], ["O", "4c", 0.2272, 0.5886, 0.3301]], "relaxed_in": "r²SCAN+U (U = 1.7 eV on Mn)", "starting_structure": "a measured one from the Crystallography Open Database"}, "ground_state": {"method": "r²SCAN+U", "program": "dft", "energy_above_hull_meV_per_atom": 0, "magnetic_order": "ferromagnetic", "kind_of_order_is_decided_in_this_method": false}, "notes_on_the_results": {"notes": ["The second strongest line, at 904 cm⁻¹, is 92% as strong as the strongest, so a small error could make them change places.", "The Born charges, as means over directions and each element's atoms, are 2.74 for Ba, 2.56 for Sr, 3.02 for Mn, 3.28 for Si and −1.93 for O.", "The remaining notes are on the crystal's structure and ground state.", "The magnetic order is undecided, since the lowest states are too close to rank with confidence."]}, "run_times": {"this_property": ["r²SCAN+U finite-difference Γ-point phonons with their ground state (23 atoms, 60 k-points, spin-polarised): 41 min on 16 vCPUs (AMD EPYC).", "r²SCAN+U single point with Berry-phase polarisation, 70 runs (23 atoms, 96 k-points, spin-polarised): 71 s to 2.4 min each on 16 vCPUs (AMD EPYC), summing to 2.2 h.", "HSE06 single point (23 atoms, 18 k-points, spin-polarised): 2.9 min on 16 vCPUs (AMD EPYC).", "HSE06 DFPT permittivity and Born charges with their ground state (23 atoms, 18 k-points, spin-polarised): 14 min on 32 vCPUs (AMD EPYC).", "Together these used 55 vCPU-hours."]}}